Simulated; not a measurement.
{"formula": "Li2HgAlF8", "space_group": "Cmmm", "property": "relaxed structure and formation energy", "method": {"name": "r²SCAN", "program": "dft", "known_error": "On oxides and halides in our tests, it missed measured formation enthalpies by 0.07 eV per atom and volumes by 1% on average. Its competing phases and elements may have used any of our builds. Put on one zero, their energies agreed within 0.13 meV per atom in nine of ten, but about one magnetic run in fifty ended in another state."}, "notes": ["A learned potential took the relaxation's first steps, and DFT finished it. No distortion of lower symmetry was looked for, except any that an order of spins or orbitals brings, so the crystal may be unstable against one.", "The values with spin–orbit coupling rest on a further run, with no atom moved and the spins started along c. All the others leave it out.", "The hull is built from a list of measured and predicted phases of these elements, in the same method. Most of those were relaxed by a learned potential and then loosely by DFT, which in a few left the potential's cell as it was.", "A label such as F1 counts that element's sites, in the structure's order.", "The formation energy is relative to bcc Li, solid Hg, fcc Al and F₂ molecules.", "Our list of phases has no other structure of this formula, so none was compared.", "Its gap is called direct or indirect in the zone of the magnetic cell, which is twice as large as the crystal's primitive cell and folds its bands.", "r²SCAN can choose the wrong magnetic order, or give one to a crystal that really has none."], "caution": "Some of these results are doubtful; see the notes after them.", "values": {"formation_energy_eV_per_atom": -2.756, "energy_above_hull_meV_per_atom": 29, "cohesive_energy_eV_per_atom": 3.94, "band_gap_eV": 0.62, "gap_is_direct": false, "least_direct_gap_eV": 0.67, "density_g_per_cm3": 4.9, "volume_Å3_per_atom": 11.11, "magnetic_order": "antiferromagnetic", "kind_of_order_is_decided_in_this_method": true, "net_moment_μB_per_formula_unit": 0.0, "formation_energy_with_spin_orbit_eV_per_atom": -2.759, "band_gap_with_spin_orbit_eV": 0.6, "dimensions_of_bonding": 3, "is_polar": false, "nearest_neighbours_Å": {"Al–F": 1.78, "Li–F": 1.96, "Hg–F": 2.02}, "neighbours": {"Li": "6 F (2 at 1.96, 2 at 1.99 and 2 at 2.19 Å) [LiF₆ octahedron, uneven bonds, angles 64 to 102°]", "Hg": "6 F (2 at 2.02 and 4 at 2.27 Å, the nearest two 180° apart)", "Al": "6 F (2 at 1.78 and 4 at 1.84 Å) [AlF₆ octahedron, angles 87 to 93°]", "F1": "1 Hg at 2.02 Å and 2 Li at 2.19 Å", "F2": "1 Al at 1.78 Å and 2 Li at 1.96 Å", "F3": "1 Al at 1.84 Å, 1 Li at 1.99 Å and 1 Hg at 2.27 Å"}, "shortest_distances_of_other_pairs_Å": {"Li–Li": 2.73, "Hg–Al": 3.22, "Li–Al": 3.46, "Li–Hg": 3.69}, "lowest_mixture_of_other_formulas": [{"formula": "Li3AlF6", "space_group": "C2/c", "share_of_atoms": 0.556, "formation_energy_eV_per_atom": -3.476, "structure_is_from": "the Materials Project"}, {"formula": "HgF4", "space_group": "P2_1/c", "share_of_atoms": 0.208, "formation_energy_eV_per_atom": -1.067, "structure_is_from": "our own calculations"}, {"formula": "HgF2", "space_group": "Fm-3m", "share_of_atoms": 0.125, "formation_energy_eV_per_atom": -1.614, "structure_is_from": "the Materials Project"}, {"formula": "AlF3", "space_group": "R-3c", "share_of_atoms": 0.111, "formation_energy_eV_per_atom": -3.87, "structure_is_from": "the Materials Project"}], "energy_above_that_mixture_meV_per_atom": 29}, "structure": {"cell": {"a": 6.368, "b": 6.497, "c": 6.444}, "sites": [["Li", "4k", 0, 0, 0.2884], ["Hg", "2b", 0.5, 0, 0], ["Al", "2c", 0.5, 0, 0.5], ["F", "4g", 0.1827, 0, 0], ["F", "4h", 0.2204, 0, 0.5], ["F", "8n", 0, 0.306, 0.2929]], "relaxed_in": "r²SCAN", "before_relaxation": {"source": "a calculated one from the Alexandria database", "space_group": "Cmmm", "cell": {"a": 6.452, "b": 6.689, "c": 6.537}, "sites": [["Li", "4k", 0, 0, 0.2864], ["Hg", "2b", 0.5, 0, 0], ["Al", "2c", 0.5, 0, 0.5], ["F", "4g", 0.1782, 0, 0], ["F", "4h", 0.221, 0, 0.5], ["F", "8n", 0, 0.3082, 0.2937]]}}, "notes_on_the_results": {"notes": ["Through its 6 F, Li shares edges with 2 Li, and corners with 4 Hg and 4 Al. Through its 6 F, Hg shares edges with 2 Al, and corners with 8 Li. Through its 6 F, Al shares edges with 2 Hg, and corners with 8 Li.", "Where a spin is spread over several atoms, as here, the gap in r²SCAN was typically about half of HSE06's in our tests."]}, "run_times": {"relaxation_and_ground_state": ["The learned potential PET-MAD, first guess at the structure, which DFT may not use (12 atoms): 11 s on 4 vCPUs (AMD EPYC).", "r²SCAN single point, 6 runs (12 atoms): from 9 s (192 k-points, light settings) to 22 s (256 k-points, spin-polarised, light settings) on 4 vCPUs (Intel Xeon), summing to 91 s.", "r²SCAN single point, 7 runs (spin-polarised): from 6 s (24 atoms, 96 k-points, light settings) to 20 s (24 atoms, 128 k-points, light settings) on 16 vCPUs (Intel Xeon), summing to 95 s.", "r²SCAN relaxation, 2 runs (spin-polarised): 11 s (12 atoms, 256 k-points, 7 steps) and 15 s (24 atoms, 80 k-points, 5 steps) on 16 vCPUs (Intel Xeon).", "r²SCAN single point with band energies, 4 runs (24 atoms, spin-polarised): from 10 s (54 k-points, bands at 14 k-points) to 48 s (128 k-points, bands at 132 k-points) on 16 vCPUs, summing to 96 s.", "r²SCAN+SOC single point with band energies (24 atoms, 54 k-points, bands at 14 k-points): 40 s on 16 vCPUs (Intel Xeon).", "Together these used 75 vCPU-minutes."]}}